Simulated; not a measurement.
{"formula": "KHICl", "space_group": "Pm", "property": "spin–orbit splittings at the band edges", "method": {"name": "r²SCAN with spin–orbit coupling", "program": "dft", "known_error": "In our tests on 11 semiconductors with no atom heavier than tellurium, r²SCAN's split-off energies were typically 5% under the measured ones (in Carrier and Wei, arXiv:cond-mat/0403409), while its gaps are usually too narrow, and its spin splittings have had only one test against measurement (Sakano et al., arXiv:1205.3005)."}, "notes": ["The bands, and so the gap, were made self-consistent with spin–orbit coupling, with no atom moved.", "The remaining notes are on the crystal's structure and ground state.", "The gap of a halide in r²SCAN+rVV10 is typically 25 to 35% too narrow, by our tests.", "With spin–orbit coupling a gap in r²SCAN+rVV10 is usually too narrow, so it needn't be nearer the real one than the gap without."], "caution": "Some of these results are doubtful; see the notes after them.", "values": {"r²SCAN_gap_without_the_coupling_eV": 4.58, "r²SCAN_gap_with_the_coupling_eV": 4.34, "valence_top_at": "Γ", "conduction_bottom_at": "Γ", "valence_spin_splitting_meV": 0, "valence_spin_splitting_coefficient_α_eV_Å": 0.06, "conduction_spin_splitting_meV": 0, "conduction_spin_splitting_coefficient_α_eV_Å": "under 0.05"}, "structure": {"cell": {"a": 4.782, "b": 4.591, "c": 6.5, "beta": 99.71}, "sites": [["K", "1a", 0, 0, 0], ["H", "1b", 0.1542, 0.5, 0.5172], ["I", "1b", 0.4577, 0.5, 0.8286], ["Cl", "1b", 0.9532, 0.5, 0.3441]], "relaxed_in": "r²SCAN+rVV10", "starting_structure": "a calculated one from the Alexandria database"}, "ground_state": {"method": "r²SCAN+rVV10", "program": "dft", "energy_above_hull_meV_per_atom": 57, "magnetic_order": "none"}, "notes_on_the_results": {"notes": ["Without the coupling, the valence edge at Γ has three levels within 337 meV. With it, the second pair of levels there lies 225 meV lower than the first, and the third 1.06 eV lower. The closest fit to one threefold level has a split-off energy of 922 meV. That doesn't count as a value, since levels so far apart may be unrelated, and fit by chance.", "Without the coupling, the conduction edge isn't a threefold level that lies clear of the other bands, so it gets no split-off energy.", "Spins at the valence edge: the band's two branches lie within 1 meV of each other. Near Γ they part by 2αk, with a linear coefficient α of 0.06 eV Å across [2 0 −3] and next to nothing along it. The spins circle round the point at right angles to k, in Rashba's pattern. Their component along any one axis makes up at most 57% of their squared length, with each direction of k weighted by its splitting squared. But the spin–orbit field that splits the branches keeps less to one axis than the spins do, since they follow it more fully along some axes than along others. The field's share, which is the largest α² over the sum of α² along α's three principal axes, is 50%, and counts as the overall share. Rashba's pattern makes up 92% of the spins' squared length, with the same weights.", "Spins at the conduction edge: the band's two branches lie within 1 meV of each other. Near Γ they have no splitting that is linear in k, or one with a coefficient under 0.05 eV Å. The fit gives about 0.032, which is too small to be resolved here."]}, "run_times": {"this_property": ["r²SCAN single point, 2 runs (4 atoms): 3 s (60 k-points) and 7 s (280 k-points) on 4 vCPUs (AMD EPYC).", "r²SCAN single point with band energies, 2 runs (4 atoms, 60 k-points): 6 s (bands at 5 k-points) and 8 s (bands at 160 k-points) on 4 vCPUs (AMD EPYC).", "r²SCAN+SOC single point with band energies (4 atoms, 60 k-points, with a search for the band edges over many further k-points): 12 s on 16 vCPUs (Intel Xeon).", "Together these used 4.8 vCPU-minutes."]}}